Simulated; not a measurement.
{"formula": "ZnTiN2", "space_group": "Pna2_1", "property": "surface energy and band edges", "of": {"face": "(0 1 0)", "termination": "ZnTiN2, with ZnTiN2 at 1.63 Å beneath it as cut", "pattern": "2 of 2 that end so"}, "method": {"name": "r²SCAN on a slab, with HSE06 for the band edges that are marked so", "program": "dft", "known_error": "In our tests on ten faces, ionisation energies were on average 0.4 eV off in HSE06 and 0.8 in r²SCAN, and up to 1.1 and 1.7 too low (MgO), and seven faces' affinities 0.3 and 0.4 eV off on average, and up to 0.9 and 1.2; the surface energy is untested."}, "notes": ["The band edges are the crystal's own, and leave out the face's states in the gap.", "The cut breaks 6.8 Ti–N (1.92 Å) and 6.8 Zn–N (2.04 Å) bonds per nm², for the two new faces together.", "The slab is bare and stoichiometric. A learned potential (PET-OMat) chose its cut and starting positions, from which r²SCAN relaxed it, with its middle held. A reconstruction may have been missed.", "The remaining notes are on the crystal's structure and ground state.", "The gap in r²SCAN is typically 20 to 30% too narrow, by our tests."], "caution": "The crystal's structure or ground state is in some doubt; see the notes after the results.", "structure": {"cell": {"a": 5.653, "b": 6.525, "c": 5.189}, "sites": [["Zn", "4a", 0.0867, 0.124, 0], ["Ti", "4a", 0.0835, 0.6258, 0.0008], ["N", "4a", 0.0709, 0.6147, 0.6301], ["N", "4a", 0.0896, 0.1349, 0.6058]], "relaxed_in": "r²SCAN", "starting_structure": "a calculated one from the Materials Project", "slab": {"atoms": 48, "thickness_A": 19.6, "surface_cell": {"a": 5.19, "b": 5.65, "gamma": 90.0}}}, "values": {"surface_energy_J_per_m2": 1.8, "ionisation_energy_eV": 4.79, "electron_affinity_eV": 2.1, "ionisation_energy_hse06_eV": 5.27, "electron_affinity_hse06_eV": 1.72, "gap_at_face_eV": 2.15, "filled_surface_states_above_valence_top_eV": 0.18, "empty_surface_states_below_conduction_bottom_eV": 0.36, "tensile_surface_stress_averaged_over_directions_N_per_m": 0.4, "outer_atoms_move_out_from_slab_middle_A": {"N": -0.04, "Zn": -0.29, "Ti": 0.0}}, "ground_state": {"method": "r²SCAN", "program": "dft", "energy_above_hull_meV_per_atom": 0, "magnetic_order": "none"}, "notes_on_the_results": {"notes": ["Another cut of this face gives 1.79 J/m².", "The remaining notes are on the crystal's structure and ground state.", "Only estimates put some other structures of this formula higher, so one may still be lower. They rest partly on a stored DFT result in the DFT code's r²SCAN, and partly on a structure that a learned potential relaxed, and DFT didn't."]}, "run_times": {"this_property": ["The learned potential PET-OMat, first guess at the structure, which DFT may not use (16 atoms): 8 s on 4 vCPUs (AMD EPYC).", "The learned potential PET-OMat, screening and relaxations of candidate slabs, 3 runs (at most 128 atoms): from 35 s (1 face) to 6.4 min (13 faces) on 16 vCPUs (Intel Xeon), summing to 9.1 min.", "r²SCAN relaxation in a fixed cell, 2 runs (32 atoms, 12 k-points, cell with vacuum): 43 s (5 steps) and 64 s (6 steps) on 4 vCPUs (Intel Xeon 6975P-C).", "r²SCAN single point, 5 runs: from 8 s (16 atoms, 80 k-points) to 2.0 min (16 atoms, 1,232 k-points) on 4 vCPUs, summing to 4.4 min.", "r²SCAN relaxation in a fixed cell, 6 runs (cell with vacuum): from 11 s (32 atoms, 12 k-points, 5 steps) to 28 s (80 atoms, 8 k-points, 6 steps) on 16 vCPUs (AMD EPYC), summing to 1.7 min.", "r²SCAN single point, 7 runs (cell with vacuum): from 9 s (48 atoms, 12 k-points) to 7.2 min (80 atoms, 77 k-points) on 16 vCPUs, summing to 9.0 min.", "r²SCAN single point, 6 runs: from 11 s (16 atoms, 72 k-points) to 26 s (48 atoms, 6 k-points, cell with vacuum) on 4 vCPUs (AMD EPYC), summing to 1.8 min.", "r²SCAN single point with band energies, 4 runs (cell with vacuum): from 30 s (48 atoms, 16 k-points, bands at 38 k-points) to 2.8 min (80 atoms, 12 k-points, bands at 22 k-points) on 16 vCPUs, summing to 4.4 min.", "r²SCAN single point with band energies, 2 runs (16 atoms, bands at 1 k-point): 7 s (32 k-points) and 9 s (54 k-points) on 4 vCPUs (AMD EPYC).", "HSE06 single point with band energies (16 atoms, 54 k-points, bands at 6 k-points): 43 s on 16 vCPUs (AMD EPYC).", "HSE06 single point, 4 runs (cell with vacuum): from 26 s (32 atoms, 6 k-points) to 69 s (48 atoms, 6 k-points) on 16 vCPUs, summing to 3.2 min.", "Together these used 8.1 vCPU-hours.", "These runs were for 5 cuts of its faces together."]}}